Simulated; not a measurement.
{"formula": "YFeC", "space_group": "Imma", "property": "magnetocrystalline anisotropy and orbital moments", "method": {"name": "r²SCAN with spin–orbit coupling, in the projected form, by second variation, summed by tetrahedra", "program": "dft", "known_error": "On 20 ferromagnetic metals in our tests, given their measured structures and orders, it had the measured easy direction for 16 and the anisotropy constant within a factor of two for 10, but another order can reverse its sign. r²SCAN has no unique form for spins that can tilt. On 60 random magnets with small cells, in the DFT code but with smearing, older PAW data and coarser k-meshes, the spin–orbit part in its multicollinear form, which we trust less, differed from the projected form's by a median of 21%, and had the other sign for 6. In the projected form, second variation came within 10% of self-consistent runs for 56 of the 58 of those that had both."}, "notes": ["The anisotropy is for 0 K, and includes the dipolar energy. We haven't tested the orbital moments against measurements.", "The remaining notes are on the crystal's structure and ground state.", "r²SCAN puts the magnetic metals Cr, Fe and Co too low in energy beside many of their compounds, so one that has been made can seem unstable, most of all where that element is among its competing phases.", "r²SCAN can give a metal moments that are too large, or that the real one lacks, and can choose the wrong order."], "caution": "The crystal's structure or ground state is in some doubt; see the notes after the results.", "values": {"anisotropy_constant_MJ_per_m3": 1.51, "anisotropy_energy_meV_per_magnetic_atom": 0.45, "easy_axis": "c", "hard_axis": "b", "direction_is_clear_of_the_k_point_error": true, "orbital_moments_μB": {"spins along c": {"Y": -0.026, "Fe": 0.072, "C": -0.004}, "spins along a": {"Y": 0.003, "Fe": 0.048, "C": 0.005}}}, "structure": {"cell": {"a": 3.759, "b": 5.005, "c": 10.114}, "sites": [["Y", "4e", 0, 0.25, 0.1033], ["Fe", "4e", 0, 0.25, 0.6706], ["C", "4e", 0, 0.25, 0.8589]], "relaxed_in": "r²SCAN", "starting_structure": "a calculated one from the Alexandria database"}, "ground_state": {"method": "r²SCAN", "program": "dft", "energy_above_hull_meV_per_atom": 124, "magnetic_order": "antiferromagnetic"}, "notes_on_the_results": {"notes": ["In the calculated order, spins are opposed in all of the Fe–Fe pairs at 2.47 Å. The real crystal's pattern can be another.", "Spin–orbit coupling is added to the collinear state by second variation. In r²SCAN the spin moments within atomic spheres are Y ±0.10, Fe ±1.98 μB.", "The easiest direction is c. Spins along a cost 0.45 meV per magnetic atom more, and along b, the hardest, 0.61. The barrier between the first two is K = 1.51 MJ/m³, to within about 0.09 from the k-points and how they are summed.", "In meV per magnetic atom, the energy along a less that along c is made of +0.393 from spin–orbit coupling in second variation with smearing, +0.054 from removing the smearing and +0.001 from the dipolar fields between the atoms (without a sample's shape). Half the change in each element's spin–orbit energy is Y +0.094, Fe +0.296, C −0.002. That splits what two elements cause together equally between them, and would add up to the first part if second order were exact.", "Orbital moments are means over a site's atoms, projected on orthogonalised (Löwdin) atomic orbitals, in second variation, and positive where parallel to the atom's spin.", "The dipolar part is summed over the spin density of the run without spin–orbit coupling. It leaves out each atom's field on itself, taking an atom to be all the points that lie nearest to it. With touching spheres as the atoms, it would be +0.01 meV per magnetic atom, in place of +0.00.", "In its projected form, r²SCAN sees the spin density only along the direction that is being tested, so a tilt of the spins away from that direction has no exchange field.", "The finest k-mesh has 10,368 points. The directions' energies are summed on it by tetrahedra, which have no smearing but converge more slowly with the k-mesh. The density, the spin and orbital moments and the elements' shares have a Gaussian smearing of 0.1 eV. The PAW data and the cutoff, of 561 eV, are the defaults of the DFT code.", "The remaining notes are on the crystal's structure and ground state.", "Another structure of this formula, one built by analogy with a form of YCoC, in space group P4_2/mmc, lies 92 meV per atom below the crystal."]}, "run_times": {"this_property": ["r²SCAN single point (6 atoms, 384 k-points, spin-polarised): 34 s on 4 vCPUs (Intel Xeon).", "NumPy and SciPy, dipolar sum over the spin density: 3 s on 4 vCPUs (Intel Xeon).", "r²SCAN single point with force-theorem magnetic anisotropy, continued from the converged state, 3 runs (6 atoms, 384 k-points, spin-polarised): from 53 s to 8.1 min (10,368-point k-mesh for the non-self-consistent bands) on 4 vCPUs (Intel Xeon), summing to 12 min.", "Together these used 52 vCPU-minutes."]}}